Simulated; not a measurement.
{"formula": "Tl2TcBr4Cl2", "space_group": "C2/m", "property": "electric field gradients and quadrupole couplings", "method": {"name": "r²SCAN+rVV10", "program": "dft", "known_error": "In our tests on 74 crystals, none a known magnet or with a U, 83 quadrupole couplings lay typically 10% from the measured ones, but small ones can be far off, and in four salts with nearly degenerate d orbitals Fe's Mössbauer splittings were mostly 1.6 to 3 times too large."}, "notes": ["The gradients are for atoms at rest. Vzz is the tensor's principal value of largest size. A coupling is the size of eQVzz/h, for the isotope's tabulated quadrupole moment Q (Stone, IAEA, INDC(NDS)-0833, 2021).", "Spin–orbit coupling is left out, which can move the gradients at and beside Tl. In our tests it moved some heavy elements' by next to nothing, and Bi's in Bi₂Se₃ by over half.", "We haven't compared a gradient at Tl with measurement, so the known error doesn't cover it.", "The gradients are those of the magnetic state, whose order, uneven filling of the orbitals or slight distortion can give a site a gradient or an asymmetry that the structure's symmetry forbids. Where it makes a site's atoms differ, the largest is given. An NQR line leaves out the hyperfine field of that order, which would split it.", "The remaining notes are on the crystal's structure and ground state.", "Without a U, the gap in r²SCAN+rVV10 of a compound with moments on an open d shell can be several times too narrow.", "r²SCAN+rVV10 can choose the wrong magnetic order, or give one to a crystal that really has none."], "caution": "Some of these results are doubtful; see the notes after them.", "values": {"sites": {"Tl": {"Vzz_1e21_V_per_m2": 2.47, "asymmetry": 0.96}, "Tc": {"Vzz_1e21_V_per_m2": -4.07, "asymmetry": 0.07, "isotope": "99Tc", "quadrupole_coupling_size_MHz": 12.7, "highest_NQR_line_MHz": 2.12}, "Br": {"Vzz_1e21_V_per_m2": 27.5, "asymmetry": 0.12, "isotope": "79Br", "quadrupole_coupling_size_MHz": 205, "highest_NQR_line_MHz": 103}, "Cl": {"Vzz_1e21_V_per_m2": 13.1, "asymmetry": 0.01, "Vzz_axis": "towards a neighbouring Tc", "isotope": "35Cl", "quadrupole_coupling_size_MHz": 25.9, "highest_NQR_line_MHz": 13.0}}}, "structure": {"cell": {"a": 12.011, "b": 7.23, "c": 7.369, "beta": 127.24}, "sites": [["Tl", "4i", 0.2486, 0, 0.7276], ["Tc", "2a", 0, 0, 0], ["Br", "8j", 0.0231, 0.2449, 0.7823], ["Cl", "4i", 0.2435, 0, 0.2811]], "relaxed_in": "r²SCAN+rVV10", "starting_structure": "a calculated one from the Alexandria database"}, "ground_state": {"method": "r²SCAN+rVV10", "program": "dft", "energy_above_hull_meV_per_atom": 0, "magnetic_order": "antiferromagnetic"}, "notes_on_the_results": {"notes": ["By Löwdin's projections, Cl's p orbital along the axis of Vzz holds 1.65 electrons, and the two across it 1.87 each on average. These counts move charge from anions to cations, so they compare only between sites with like neighbours, and to about 0.03 electron. In our tests such counts followed large changes of a gradient, but not always those of about 10%.", "Where the asymmetry is near 1, Vzz's sign and axis say little."]}, "run_times": {"this_property": ["r²SCAN+rVV10 single point with electric field gradients (18 atoms, 72 k-points, spin-polarised): 24 s on 16 vCPUs (AMD EPYC).", "r²SCAN+rVV10 single point (18 atoms, 72 k-points, spin-polarised): 25 s on 16 vCPUs (AMD EPYC).", "Together these used 13 vCPU-minutes."]}}